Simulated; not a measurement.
{"formula": "Mg6Ir11B6", "space_group": "Pmmm", "property": "relaxed structure and formation energy", "method": {"name": "r²SCAN", "program": "our DFT code", "known_error": "On alloys and other crystals with few anions or none in our tests, it missed measured formation enthalpies by 0.05 eV per atom and volumes by 1.5% on average. Its competing phases and elements may have used any of our builds. Put on one zero, their energies agreed within 0.13 meV per atom in nine of ten, but about one magnetic run in fifty ended in another state."}, "notes": ["A learned potential took the relaxation's first steps, and DFT finished it. No distortion of lower symmetry was looked for, except any that an order of spins or orbitals brings, so the crystal may be unstable against one.", "The values with spin–orbit coupling rest on a further run, with no atom moved. All the others leave it out. In our tests on six compounds, our DFT code and VASP differed by 0.01 eV per atom on average in the coupling's effect on the formation energy.", "The hull is built from a list of measured and predicted phases of these elements, in the same method. Most of those were relaxed by a learned potential and then loosely by DFT, which in a few left the potential's cell as it was.", "In our tests the cohesive energies of 22 transition metals missed by 0.4 eV per atom on average, and a compound carries its elements' errors in proportion.", "The states at the Fermi level are averaged over about 0.1 eV.", "A label such as Mg1 counts that element's sites, in the structure's order.", "The formation energy is relative to hcp Mg, fcc Ir and α-rhombohedral B.", "Our list of phases has no other structure of this formula, so none was compared."], "structure": {"cell": {"a": 2.912, "b": 8.684, "c": 11.512}, "sites": [["Mg", "1a", 0, 0, 0], ["Mg", "1g", 0, 0.5, 0.5], ["Mg", "2m", 0, 0.3476, 0], ["Mg", "2q", 0, 0, 0.2952], ["Ir", "1d", 0.5, 0, 0.5], ["Ir", "2t", 0.5, 0.5, 0.1914], ["Ir", "4v", 0.5, 0.1769, 0.1449], ["Ir", "4v", 0.5, 0.278, 0.3762], ["B", "2n", 0, 0.1911, 0.5], ["B", "4u", 0, 0.3147, 0.2306]], "relaxed_in": "r²SCAN", "before_relaxation": {"source": "a guess, made by putting other elements into another crystal's structure, and relaxing or resizing it with learned potentials", "space_group": "Pmmm", "cell": {"a": 2.915, "b": 8.704, "c": 11.518}, "sites": [["Mg", "1a", 0, 0, 0], ["Mg", "1g", 0, 0.5, 0.5], ["Mg", "2m", 0, 0.3473, 0], ["Mg", "2q", 0, 0, 0.2955], ["Ir", "1d", 0.5, 0, 0.5], ["Ir", "2t", 0.5, 0.5, 0.1923], ["Ir", "4v", 0.5, 0.1766, 0.1446], ["Ir", "4v", 0.5, 0.2765, 0.3761], ["B", "2n", 0, 0.1902, 0.5], ["B", "4u", 0, 0.3135, 0.2303]]}}, "values": {"formation_energy_eV_per_atom": -0.522, "energy_above_hull_meV_per_atom": 0, "cohesive_energy_eV_per_atom": 5.99, "band_gap_eV": 0.0, "states_at_fermi_level_per_eV_per_atom": 0.17, "unenhanced_sommerfeld_coefficient_mJ_per_K2_per_mol_of_atoms": 0.39, "density_g_per_cm3": 13.26, "volume_Å3_per_atom": 12.66, "magnetic_order": "none", "formation_energy_with_spin_orbit_eV_per_atom": -0.501, "band_gap_with_spin_orbit_eV": 0.0, "states_at_fermi_level_with_spin_orbit_per_eV_per_atom": 0.18, "dimensions_of_bonding": 3, "is_polar": false, "nearest_neighbours_Å": {"Ir–B": 2.13, "Mg–Mg": 2.65, "Mg–Ir": 2.66, "Mg–B": 2.67}, "neighbours": {"Mg1": "8 Ir at 2.69 Å and 4 Mg (2 at 2.91 and 2 at 3.02 Å)", "Mg2": "2 B at 2.68 Å, 8 Ir at 2.80 Å and 2 Mg at 2.91 Å", "Mg3": "4 Mg (1 at 2.65, 2 at 2.91 and 1 at 3.02 Å), 8 Ir (4 at 2.66 and 4 at 2.95 Å) and 2 B at 2.67 Å", "Mg4": "10 Ir (4 at 2.73, 2 at 2.77 and 4 at 2.97 Å), 4 B (2 at 2.83 and 2 at 2.88 Å) and 2 Mg at 2.91 Å", "Ir1, Ir2 and Ir4": "4 B at 2.17 to 2.24 Å, 4 Mg at 2.77 to 2.97 Å and 6 Ir at 2.80 to 2.91 Å", "Ir3": "2 B at 2.13 Å (86° apart), 6 Mg (2 at 2.66, 2 at 2.69 and 2 at 2.73 Å) and 5 Ir at 2.80 to 3.07 Å", "B1": "6 Ir (4 at 2.17 and 2 at 2.21 Å) and 3 Mg (1 at 2.68 and 2 at 2.88 Å)", "B2": "6 Ir (2 at 2.13, 2 at 2.22 and 2 at 2.24 Å) and 2 Mg at 2.67 and 2.83 Å"}, "lowest_mixture_of_other_formulas": [{"formula": "Mg6Ir11B5", "space_group": "Pmm2", "share_of_atoms": 0.686, "formation_energy_eV_per_atom": -0.497, "structure_is_by_analogy": true}, {"formula": "Mg10Ir19B16", "space_group": "I-43m", "share_of_atoms": 0.258, "formation_energy_eV_per_atom": -0.521, "structure_is_from": "the Materials Project"}, {"formula": "Mg5Ir8B4", "space_group": "Cmmm", "share_of_atoms": 0.056, "formation_energy_eV_per_atom": -0.523, "structure_is_by_analogy": true}], "energy_above_that_mixture_meV_per_atom": -18}, "notes_on_the_results": {"notes": ["The relaxed crystal is itself among the listed phases, one built by analogy with a form of Ir₁₁Zn₆B₆.", "No lower state came from starting with parallel spins."]}, "run_times": {"relaxation_and_ground_state": ["The learned potential PET-MAD, first guess at the structure, which DFT may not use (23 atoms): 9 s on 4 vCPUs (Intel Xeon).", "Our DFT code, r²SCAN single point, 2 runs (23 atoms): 40 s (108 k-points, light settings) and 47 s (32 k-points, spin-polarised) on 4 vCPUs (Intel Xeon).", "Our DFT code, r²SCAN single point, 3 runs (23 atoms): from 6 s (108 k-points, spin-polarised, light settings) to 23 s (288 k-points) on 16 vCPUs, summing to 44 s.", "Our DFT code, r²SCAN relaxation, 2 runs (23 atoms): 21 s (162 k-points, 5 steps) and 46 s (288 k-points, 4 steps) on 16 vCPUs (Intel Xeon).", "Our DFT code, r²SCAN single point with band energies (23 atoms, 168 k-points, bands at 164 k-points): 28 s on 16 vCPUs (Intel Xeon).", "Our DFT code, r²SCAN single point with density of states (23 atoms, 72 k-points, 576-point k-mesh for the density of states): 23 s on 16 vCPUs (AMD EPYC).", "Our DFT code, r²SCAN+SOC single point with density of states (23 atoms, 72 k-points, 576-point k-mesh for the density of states): 68 s on 16 vCPUs (Intel Xeon).", "Together these used 68 vCPU-minutes."]}}